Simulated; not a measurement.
{"formula": "Al4SiO8", "space_group": "C2/m", "property": "point defect", "of": {"defect": "O vacancy", "site": ["O", "4i", 0.3558, 0, 0.5391]}, "method": {"name": "HSE06 supercell at one k-point, with the atoms held where r²SCAN left them after a search in PBEsol, and corrected for its size", "program": "VASP 6.6.1, with our DFT code for the band gap and the permittivities, and pydefect 0.10.1 for the correction", "known_error": "Seven anion vacancies' levels were 0.5 eV from measured ones on average."}, "notes": ["Only the nearest neighbours are listed, so longer bonds may be left out.", "The remaining notes are on the crystal's structure and ground state.", "The gap in r²SCAN is typically 20 to 30% too narrow, by our tests."], "caution": "Some of these results are doubtful; see the notes after them.", "values": {"host_band_gap_eV": 6.63, "stable_charges": [2, 0], "further_charges_may_be_stable": true, "transition_levels": [{"charges": "+2/0", "above_valence_band_eV": 3.54, "below_conduction_band_eV": 3.09}]}, "structure": {"cell": {"a": 11.779, "b": 2.854, "c": 9.036, "beta": 125.56}, "sites": [["Al", "4i", 0.2415, 0, 0.6399], ["Al", "4i", 0.4611, 0, 0.2804], ["Si", "2a", 0, 0, 0], ["O", "4i", 0.1116, 0, 0.6974], ["O", "4i", 0.1577, 0, 0.2116], ["O", "4i", 0.3558, 0, 0.5391], ["O", "4i", 0.4427, 0, 0.0728]], "relaxed_in": "r²SCAN", "starting_structure": "a calculated one from the Open Quantum Materials Database"}, "ground_state": {"method": "r²SCAN", "program": "our DFT code", "energy_above_hull_meV_per_atom": 61, "magnetic_order": "none"}, "notes_on_the_results": {"notes": ["Charges from +2 to 0 were calculated, in a supercell of 104 atoms whose images lie 10.7 Å apart. There, at one mean-value k-point, away from Γ, VASP relaxed ten defect structures with PBEsol, and then, with r²SCAN, the best at each charge that the defect held. A relaxation stops, often at its first step in the second functional, once it is predicted to gain under 4 meV more in the first or 8 meV in the second, and that gain is counted. One that runs out of steps may have up to 50 meV left. The size correction (after Kumagai and Oba) uses a static permittivity of 7.1 to 10.0 by axis. Of three sites it is on the one that is lowest at a charge of +2, by 0.26 and 2.36 eV in PBEsol. Its other charges were started only there, and on another site its levels may differ. Of the four sites that O has, only three were calculated.", "VASP then ran HSE06 on three of the defect's structures and on the perfect cell, with the atoms held. Those are the states that were stable in r²SCAN or might become so, and the hybrid hasn't tested any other charge. The valence-band top is the perfect cell's highest level, moved by r²SCAN's step from its k-point to the true top, and the gap of 6.6 eV is HSE06's by our DFT code.", "As the Fermi level rises through the gap, the defect's charge seems to go from +2 to 0. (+2/0) lies 3.54 eV above the valence-band top and 3.09 eV below the conduction-band bottom. It takes more than one electron at once (negative U), and there the charge +1 lies 0.39 eV higher. No negative state was found to be stable in the gap.", "Counting from the valence-band top, the study from r²SCAN's energies, in the same gap, has (+2/0) at 3.63 eV.", "At a charge of +2, one Al atom nearby moves 1.2 Å away from the site, and then has 4 O at 1.74 to 1.98 Å. At a charge of 0, its 4 nearest Al (at first 1.80 to 2.02 Å away) move by up to 0.1 Å outwards and 0.2 Å inwards.", "No run was made at a negative charge, since the search stops where PBEsol shows no level of the defect's own for more electrons, so such a state isn't ruled out.", "The study in r²SCAN has these doubts, which the hybrid hasn't tested. A separate search, for the crystal's neutral vacancies, which our DFT code relaxed from a learned potential's guesses, found this defect lower, with a formation energy at the valence-band top of 2.05 eV at a charge of 0, though perhaps on another site. So a stable charge or a level may be missing or wrong here.", "HSE06 often makes so wide a gap too narrow, by a few tenths of an eV or, in the widest, by over 2 eV, so levels may lie further from one edge or both than is given, and one just inside the true gap may be missed."]}, "run_times": {"this_property": ["Our DFT code, r²SCAN single point (13 atoms, 80 k-points): 5 s on 4 vCPUs (Intel Xeon 6975P-C).", "Our DFT code, HSE06 single point with band energies (13 atoms, 48 k-points, bands at 1 k-point): 3.9 min on 16 vCPUs (AMD EPYC).", "Our DFT code, r²SCAN single point with band energies (13 atoms, 144 k-points, bands at 4 k-points): 7 s on 4 vCPUs (AMD EPYC).", "Our DFT code, r²SCAN DFPT Γ-point phonons, permittivity and Born charges with their ground state (13 atoms, 80 k-points, further k-points of its own for the field's response): 16 s on 16 vCPUs (AMD EPYC).", "pydefect, finite-size charge corrections, 10 runs: 2 to 3 s each on 4 vCPUs, summing to 22 s.", "Its runs, timed or not, include those on the perfect crystal, and the semilocal search for the defect's structures."]}}